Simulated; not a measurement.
{"formula": "Fe4RuIr3", "space_group": "I4/mmm", "property": "magnetocrystalline anisotropy and orbital moments", "method": {"name": "r²SCAN with spin–orbit coupling, in the projected form, by second variation, summed by tetrahedra, without the spins' canting", "program": "dft", "known_error": "On 20 ferromagnetic metals in our tests, given their measured structures and orders, it had the measured easy direction for 16 and the anisotropy constant within a factor of two for 10, but another order can reverse its sign. r²SCAN has no unique form for spins that can tilt. On 60 random magnets with small cells, in the DFT code but with smearing, older PAW data and coarser k-meshes, the spin–orbit part in its multicollinear form, which we trust less, differed from the projected form's by a median of 21%, and had the other sign for 6."}, "notes": ["These values belong to the calculated collinear order, which may well not be the real one, and another order would have others.", "With so heavy an element, second variation can be a third off a self-consistent result.", "The anisotropy is for 0 K, and includes the dipolar energy. We haven't tested the orbital moments against measurements.", "The remaining notes are on the crystal's structure and ground state.", "r²SCAN puts the magnetic metals Cr, Fe and Co too low in energy beside many of their compounds, so one that has been made can seem unstable, most of all where that element is among its competing phases.", "r²SCAN can give a metal moments that are too large, or that the real one lacks, and can choose the wrong order."], "caution": "The crystal's structure or ground state is in some doubt; see the notes after the results.", "structure": {"cell": {"a": 4.215, "c": 11.933}, "sites": [["Fe", "8g", 0, 0.5, 0.1236], ["Ru", "2a", 0, 0, 0], ["Ir", "2b", 0, 0, 0.5], ["Ir", "4e", 0, 0, 0.25]], "relaxed_in": "r²SCAN", "starting_structure": "a calculated one from the Alexandria database"}, "values": {"anisotropy_constant_MJ_per_m3": 1.6, "anisotropy_energy_meV_per_magnetic_atom": 0.27, "easy_axis": "c", "direction_is_clear_of_the_k_point_error": true, "orbital_moments_μB": {"spins along c": {"Fe": 0.075}, "spins along a": {"Fe": 0.076}}}, "ground_state": {"method": "r²SCAN", "program": "dft", "energy_above_hull_meV_per_atom": 7, "magnetic_order": "antiferromagnetic"}, "notes_on_the_results": {"notes": ["In the calculated order, spins are opposed in all of the Fe–Fe pairs at 2.95 Å and in all at 2.98 Å. The real crystal's pattern can be another.", "Spin–orbit coupling is added to the collinear state by second variation. In r²SCAN the spin moments within atomic spheres are Fe ±3.30 μB.", "The easy axis is c. Spins at right angles to it, along a, cost 0.265 meV per magnetic atom more, so K = 1.60 MJ/m³, to within about 0.19 from the k-points and how they are summed.", "In meV per magnetic atom, the energy along a less that along c is made of +0.258 from spin–orbit coupling in second variation with smearing, +0.007 from removing the smearing and +0.000 from the dipolar fields between the atoms (without a sample's shape). Half the change in each element's spin–orbit energy is Fe −0.003, Ru −0.079, Ir +0.288. That splits what two elements cause together equally between them, and would add up to the first part if second order were exact.", "Orbital moments are means over a site's atoms, projected on orthogonalised (Löwdin) atomic orbitals, in second variation, and positive where parallel to the atom's spin.", "The dipolar part is summed over the spin density of the run without spin–orbit coupling. It leaves out each atom's field on itself, taking an atom to be all the points that lie nearest to it.", "In its projected form, r²SCAN sees the spin density only along the direction that is being tested, so a tilt of the spins away from that direction has no exchange field. Symmetry lets the spins cant when they lie along some of these directions. The projected form leaves out the energy of that canting, which can exceed the whole anisotropy, and reverse its sign.", "The finest k-mesh has 5,400 points. The directions' energies are summed on it by tetrahedra, which have no smearing but converge more slowly with the k-mesh. The density, the spin and orbital moments and the elements' shares have a Gaussian smearing of 0.1 eV. The PAW data and the cutoff, of 627 eV, are the defaults of the DFT code.", "The remaining notes are on the crystal's structure and ground state.", "The crystal's relaxation moved far from the starting structure."]}, "run_times": {"this_property": ["r²SCAN single point (16 atoms, 200 k-points, spin-polarised): 2.2 min on 8 vCPUs (Intel Xeon).", "NumPy and SciPy, dipolar sum over the spin density: 14 s on 8 vCPUs (Intel Xeon).", "r²SCAN single point with force-theorem magnetic anisotropy, continued from the converged state, 2 runs (16 atoms, 200 k-points, spin-polarised): 8.7 min (1,600-point k-mesh for the non-self-consistent bands) and 39 min (5,400-point k-mesh for the non-self-consistent bands) on 8 vCPUs (Intel Xeon).", "Together these used 6.7 vCPU-hours."]}}